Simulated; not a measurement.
{"formula": "Sr5Ca4", "space_group": "I4/mmm", "property": "relaxed structure and formation energy", "method": {"name": "r²SCAN", "program": "dft", "known_error": "On alloys and other crystals with few anions or none in our tests, it missed measured formation enthalpies by 0.05 eV per atom and volumes by 1.5% on average. Its competing phases and elements may have used any of our builds. Put on one zero, their energies agreed within 0.13 meV per atom in nine of ten, but about one magnetic run in fifty ended in another state."}, "notes": ["A learned potential took the relaxation's first steps, and DFT finished it. No distortion of lower symmetry was looked for, except any that an order of spins or orbitals brings, so the crystal may be unstable against one.", "The hull is built from a list of measured and predicted phases of these elements, in the same method. Most of those were relaxed by a learned potential and then loosely by DFT, which in a few left the potential's cell as it was.", "The states at the Fermi level are averaged over about 0.1 eV.", "A label such as Sr1 counts that element's sites, in the structure's order.", "The formation energy is relative to fcc Sr (ferromagnetic in r²SCAN, unlike the real metal; the moments lower that metal by about 8 meV per Sr atom) and fcc Ca."], "caution": "Some of these results are doubtful; see the notes after them.", "values": {"formation_energy_eV_per_atom": 0.02, "energy_above_hull_meV_per_atom": 29, "cohesive_energy_eV_per_atom": 1.9, "band_gap_eV": 0.0, "states_at_fermi_level_per_eV_per_atom": 1.22, "unenhanced_sommerfeld_coefficient_mJ_per_K2_per_mol_of_atoms": 2.87, "density_g_per_cm3": 2.19, "volume_Å3_per_atom": 50.3, "magnetic_order": "ferromagnetic", "kind_of_order_is_decided_in_this_method": false, "net_moment_μB_per_formula_unit": 0.84, "dimensions_of_bonding": 3, "is_polar": false, "nearest_neighbours_Å": {"Sr–Sr": 4.08, "Sr–Ca": 4.11}, "neighbours": {"Sr1": "4 Sr at 4.08 Å and 8 Ca at 4.14 Å [cuboctahedron]", "Sr2": "6 Sr (1 at 4.08, 4 at 4.21 and 1 at 4.29 Å) and 6 Ca (4 at 4.11 and 2 at 4.15 Å) [cuboctahedron]", "Ca": "8 Sr (4 at 4.11, 2 at 4.14 and 2 at 4.15 Å) and 4 Ca (2 at 4.13 and 2 at 4.16 Å) [cuboctahedron]"}, "lowest_mixture_of_other_formulas": [{"formula": "Sr2Ca", "space_group": "P-3m1", "share_of_atoms": 0.833, "formation_energy_eV_per_atom": -0.01, "structure_is_from": "our own calculations"}, {"formula": "Ca", "share_of_atoms": 0.167}], "energy_above_that_mixture_meV_per_atom": 29}, "structure": {"cell": {"a": 12.451, "c": 5.841}, "sites": [["Sr", "2a", 0, 0, 0], ["Sr", "8i", 0.3278, 0, 0], ["Ca", "8h", 0.3331, 0.3331, 0]], "relaxed_in": "r²SCAN", "before_relaxation": {"source": "a calculated one from the Alexandria database", "space_group": "I4/mmm", "cell": {"a": 12.345, "c": 5.758}, "sites": [["Sr", "2a", 0, 0, 0], ["Sr", "8i", 0.328, 0, 0], ["Ca", "8h", 0.3329, 0.3329, 0]]}}, "notes_on_the_results": {"notes": ["The magnetic order is undecided, since the lowest states are too close to rank with confidence. DFT often gives a metal weak moments that the real one lacks, so this one's may not be real."]}, "run_times": {"relaxation_and_ground_state": ["The learned potential PET-MAD, first guess at the structure, which DFT may not use (9 atoms): 11 s on 4 vCPUs (Intel Xeon).", "r²SCAN single point, 9 runs (9 atoms): from 9 s (81 k-points, light settings) to 75 s (81 k-points, spin-polarised, light settings) on 4 vCPUs, summing to 5.3 min.", "r²SCAN single point, 3 runs (18 atoms, 48 k-points, spin-polarised, light settings): 14 to 32 s each on 16 vCPUs (AMD EPYC), summing to 64 s.", "r²SCAN relaxation, 3 runs (9 atoms): from 11 s (192 k-points, 2 steps) to 26 s (81 k-points, spin-polarised, 4 steps) on 16 vCPUs (AMD EPYC), summing to 57 s.", "r²SCAN single point with band energies (9 atoms, 192 k-points, bands at 82 k-points, spin-polarised): 30 s on 16 vCPUs (AMD EPYC).", "Together these used 62 vCPU-minutes."]}}